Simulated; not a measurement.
{"fragment": "CH4", "formula": "CH4", "face": "C54-TiSi₂(111)", "about": "Part of a network of reactions for the thermal atomic layer deposition of TiSi2 on itself. The slab was cut from the crystal at rev-vdW-DF2's lattice (a = 4.805, b = 8.267, c = 8.541 Å), and is 6.9 Å thick, with its lowest 42% of atoms held and Si outermost. In rev-vdW-DF2 it had the lowest surface energy of 26 endings of 9 low-index faces that aren't polar, each in its smallest cell, at chemical potentials midway between those of the film's equilibria with its two neighbouring solids. In rev-vdW-DF2's tests of this slab with Cl, CO and an adatom, a finer k-mesh than the energies' moved an energy of adsorption by up to 0.01 eV (1.1%), a wider cell (where the site was the same) by 0.006 eV (0.5%), and more held layers by 0.04 eV (3.5%), where the percentages are of those energies' mean size. The film is taken to be this form of the crystal, though it may grow in another, or be amorphous.", "method": "Plane-wave PAW DFT. rev-vdW-DF2 made the structures and vibrations, from starts that learned potentials proposed, and r²SCAN+rVV10, optB88-vdW and RPBE are single points on those structures. optB88-vdW is close kin to rev-vdW-DF2, so their agreement shows little, and RPBE has no dispersion, so it binds large fragments too weakly. A star marks what is adsorbed. Each fragment is alone in its cell on a clean face, where a film that grows is crowded and rough. Energies are electronic, with no zero-point energy unless they say so. The slab is Ti24Si48, with its lowest 30 atoms held, in a cell of 1.36 nm² by 25 Å, with a dipole correction. Its k-mesh is 2×2 shifted for structures and 3×3 for energies, which are extrapolated from a Gaussian smearing of 0.2 eV. Each energy had a search for lower electronic states. rev-vdW-DF2's also tested for a magnet, and the other methods have spin only where it found one. Free molecules and solids were relaxed in rev-vdW-DF2 too, in cells and meshes of their own, and each method has one cutoff for them and the slab. Atoms count as bonded within 1.22 times the sum of their covalent radii plus 0.1 Å, and hollows of different stacking aren't told apart. Wavenumbers are with the slab held still, so by the reduced mass the stretch of a bond to one of its atoms is too low, by up to about half where that atom is much the lighter.", "search": "The learned potential PET-MAD relaxed 32 starts, which were made by docking it at random sites. It then tried 16 changes to the lowest. Another learned potential relaxed 96 more starts. DFT relaxed 5 of the proposed structures.", "known_errors": ["Against 9 binding energies of H, O and small molecules on Ru, Rh and Ir, derived from measurements, the mean absolute error was 0.33 eV (29% of the mean size) in rev-vdW-DF2, 0.49 (43%) in r²SCAN+rVV10, 0.33 (29%) in optB88-vdW and 0.29 (25%) in RPBE. In rev-vdW-DF2, all of them were too strong. RPBE's error is mostly that of NH₃ and two alkanes, which it binds too weakly or not at all. In rev-vdW-DF2, 7 differences between them of over 0.2 eV (0.61 on average) were 25% off, and 100% had the right sign. So rev-vdW-DF2 missed our pass mark (0.2 eV and 25%, with differences under 50% off and 85% right in sign). Trends between faces are barely tested. No measured case had a halogen, a precursor or a large ligand, or was on Mo or a compound.", "A random 75 early fragments were searched again, about three times as hard and from another seed. In rev-vdW-DF2 that found a state over 0.1 eV lower (3% of a mean formation energy) in 6 of them, by at most 0.8 eV. The larger ones among them had had about 50 to 65 starts on PET-MAD, where later ones have 112."], "adsorption_energy_eV": {"reaction": "CH4(g) → CH4*", "rev-vdW-DF2": -0.13, "r²SCAN+rVV10": -0.13, "optB88-vdW": -0.17, "RPBE": 0.06, "range": "0.23 eV, 188% of their mean size (0.04 eV without RPBE)", "signs": "differ, but only by RPBE's"}, "desorption": {"about": "Whole, by detailed balance with an ideal gas, assuming that every collision sticks with no barrier, on 15 sites a nm². It may react sooner. The adsorbate's atoms vibrate harmonically on a rigid slab, with imaginary modes and those under 50 cm⁻¹ raised to that, which understates the entropy of what is loosely bound.", "°C": [200, 300, 400], "rev-vdW-DF2_zero_point_change_on_adsorbing_eV": 0.02, "free_energy_of_adsorption_at_10_Pa_eV": {"rev-vdW-DF2": [0.66, 0.81, 0.96], "r²SCAN+rVV10": [0.66, 0.81, 0.96], "optB88-vdW": [0.62, 0.77, 0.92]}, "log10_rate_constant_per_s": {"rev-vdW-DF2": [11.4, 11.4, 11.4], "r²SCAN+rVV10": [11.3, 11.4, 11.4], "optB88-vdW": [11.0, 11.1, 11.1], "range": [0.4, 0.3, 0.3]}, "unbound_at_this_structure_or_too_weakly_bound_for_a_rate_in": ["RPBE"]}, "in_rev-vdW-DF2": {"bonded": "no bond to the slab", "bonds_to_the_slab_Å": "none, and the nearest contact is 3.47 Å", "own_bonds_Å": {"C1–H2": 1.1, "C1–H3": 1.1, "C1–H4": 1.1, "C1–H5": 1.1}, "bader_charge_e": -0.02, "bader_charges_e": {"C1": -0.01, "H2": -0.01, "H3": -0.01, "H4": 0.0, "H5": -0.01}, "work_function_eV": {"clean": 4.68, "with_it": 4.66}, "largest_move_of_a_slab_atom_Å": 0.0, "wavenumbers_cm-1": "26 36 60 70 72 86 1284 1288 1289 1502 1504 2941 3043 3048 3057", "structure_Å": "C1 0.00 0.00 3.05; H2 -0.76 -0.58 2.51; H3 0.00 1.03 2.68; H4 -0.24 -0.01 4.12; H5 0.99 -0.45 2.89"}, "run_times": ["a search for a fragment's poses with the learned potential PET-MAD (77 atoms): 110 s on 16 vCPUs (AMD EPYC).", "relaxations with a learned potential, and not DFT (77 atoms): 12 s on one shared H100.", "rev-vdW-DF2 relaxation of a slab, 6 runs (72 to 77 atoms): 25 to 233 s each on 16 vCPUs (AMD EPYC).", "rev-vdW-DF2 single point on a slab, with a search for lower electronic states, 3 runs (72 to 77 atoms): 14 to 284 s each on 16 vCPUs (AMD EPYC).", "r²SCAN+rVV10 single point on a slab, with a search for lower electronic states, 2 runs (72 to 77 atoms): 85 to 149 s each on 16 vCPUs (AMD EPYC).", "optB88-vdW single point on a slab, with a search for lower electronic states, 2 runs (72 to 77 atoms): 27 to 38 s each on 16 vCPUs (AMD EPYC).", "RPBE single point on a slab, with a search for lower electronic states, 2 runs (72 to 77 atoms): 19 to 41 s each on 16 vCPUs (AMD EPYC).", "rev-vdW-DF2 force constants of an adsorbate by finite differences in the DFT code (77 atoms): 456 s on 16 vCPUs (AMD EPYC)."]}